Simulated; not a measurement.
{"formula": "SrFeSi", "space_group": "P4/nmm", "property": "plasma frequency and Fermi velocity", "method": {"name": "r²SCAN+rVV10", "program": "The DFT code and BoltzTraP2 26.3.1", "known_error": "In our tests on 28 metals, its plasma frequencies missed the measured ones by 13% in the median and were mostly too high, most of all in the magnets Fe and FeSn, at 1.7 and 2.6 times the measured."}, "notes": ["BoltzTraP2 interpolated the bands from 453 irreducible k-points. The sums over the Fermi surface are at 300 K, without spin–orbit coupling, averaged over magnetic domains. The plasma frequency is Drude's, unscreened. All electrons are taken to have one mean free path λ, which isn't calculated. Correlations that make electrons heavier are left out.", "These are the figures of the magnetic order that is given, and can change much with that order.", "The remaining notes are on the crystal's structure and ground state.", "r²SCAN puts the magnetic metals Cr, Fe and Co too low in energy beside many of their compounds, so one that has been made can seem unstable, most of all where that element is among its competing phases.", "r²SCAN+rVV10 can give a metal moments that are too large, or that the real one lacks, and can choose the wrong order."], "caution": "The crystal's structure or ground state is in some doubt; see the notes after the results.", "values": {"plasma_frequency_eV": 1.35, "rms_fermi_velocity_1e5_m_per_s": 2.18, "resistivity_times_mean_free_path_1e-16_ohm_m2": 61.5, "lowest_plasma_frequency_eV": 1.18, "highest_plasma_frequency_eV": 1.43, "resistivity_times_mean_free_path_along_best_axis_1e-16_ohm_m2": 55.2, "resistivity_times_mean_free_path_along_worst_axis_1e-16_ohm_m2": 79.7}, "structure": {"origin_choice": 2, "cell": {"a": 3.978, "c": 9.107}, "sites": [["Sr", "2c", 0.25, 0.25, 0.3034], ["Fe", "2a", 0.75, 0.25, 0], ["Si", "2c", 0.25, 0.25, 0.8592]], "relaxed_in": "r²SCAN+rVV10", "starting_structure": "a calculated one from the Alexandria database"}, "ground_state": {"method": "r²SCAN+rVV10", "program": "dft", "energy_above_hull_meV_per_atom": 130, "magnetic_order": "antiferromagnetic"}, "notes_on_the_results": {"notes": ["The plasma frequency is 1.43 eV in the ab plane and 1.18 along c, with a root mean square of 1.35. On their own k-mesh, these sums have 0.35 states per eV and atom at the Fermi level.", "The resistivity times λ is 55.2 × 10⁻¹⁶ Ω m² in the ab plane and 79.7 along c, with a harmonic mean of 61.5.", "The remaining notes are on the crystal's structure and ground state.", "In its magnetic order, a distortion strains the crystal by up to 1.9% and shifts atoms by up to 0.09 Å, which is averaged out in the structure that is given."]}, "run_times": {"this_property": ["r²SCAN+rVV10 single point with band energies, 8 runs (24 atoms, 256 k-points, spin-polarised): from 57 s (bands at 176 k-points) to 6.4 min (bands at 320 k-points) on 16 vCPUs, summing to 23 min.", "BoltzTraP2, band interpolation and Boltzmann transport, 4 runs (24 atoms, 24 bands): from 3 s (30 irreducible k-points) to 5 s (453 irreducible k-points) on 4 vCPUs (Intel Xeon), summing to 14 s.", "Together these used 6.0 vCPU-hours."]}}